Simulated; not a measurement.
{"formula": "YRhPdSn", "space_group": "F-43m", "property": "relaxed structure and formation energy", "method": {"name": "r²SCAN", "program": "dft", "known_error": "On alloys and other crystals with few anions or none in our tests, it missed measured formation enthalpies by 0.05 eV per atom and volumes by 1.5% on average. Its competing phases and elements may have used any of our builds. Put on one zero, their energies agreed within 0.13 meV per atom in nine of ten, but about one magnetic run in fifty ended in another state."}, "notes": ["A learned potential took the relaxation's first steps, and DFT finished it. No distortion of lower symmetry was looked for, except any that an order of spins or orbitals brings, so the crystal may be unstable against one.", "The values with spin–orbit coupling rest on a further run, with no atom moved. All the others leave it out.", "The hull is built from a list of measured and predicted phases of these elements, in the same method. Most of those were relaxed by a learned potential and then loosely by DFT, which in a few left the potential's cell as it was.", "In our tests the cohesive energies of 22 transition metals missed by 0.4 eV per atom on average, and a compound carries its elements' errors in proportion.", "The states at the Fermi level are averaged over about 0.1 eV.", "Our list of phases has no other structure of this formula, so none was compared.", "r²SCAN puts grey tin, the reference for Sn, about 0.1 eV per atom too far below white tin, the metal (against the real difference in Mehl et al., arXiv:2010.07168). So a metal's formation energy can be about 0.1 eV too high for each Sn atom, as our fit to measured intermetallics also finds, with a wide scatter. That changes its energy above the hull only where elemental Sn is a competing phase."], "values": {"formation_energy_eV_per_atom": -0.815, "energy_above_hull_meV_per_atom": 70, "cohesive_energy_eV_per_atom": 5.05, "band_gap_eV": 0.0, "states_at_fermi_level_per_eV_per_atom": 0.59, "unenhanced_sommerfeld_coefficient_mJ_per_K2_per_mol_of_atoms": 1.39, "density_g_per_cm3": 9.28, "volume_Å3_per_atom": 18.64, "magnetic_order": "none", "formation_energy_with_spin_orbit_eV_per_atom": -0.811, "band_gap_with_spin_orbit_eV": 0.0, "states_at_fermi_level_with_spin_orbit_per_eV_per_atom": 0.59, "dimensions_of_bonding": 3, "is_polar": false, "nearest_neighbours_Å": {"Rh–Sn": 2.89, "Y–Pd": 2.89, "Y–Rh": 2.89}, "neighbours": {"Y": "4 Rh at 2.89 Å, 4 Pd at 2.89 Å and 6 Sn at 3.34 Å", "Rh": "4 Y at 2.89 Å, 4 Sn at 2.89 Å and 6 Pd at 3.34 Å", "Pd": "4 Y at 2.89 Å, 4 Sn at 2.89 Å and 6 Rh at 3.34 Å", "Sn": "4 Rh at 2.89 Å, 4 Pd at 2.89 Å and 6 Y at 3.34 Å"}, "lowest_mixture_of_other_formulas": [{"formula": "Y4Rh7Sn6", "space_group": "Im-3m", "share_of_atoms": 0.58, "formation_energy_eV_per_atom": -0.865, "structure_is_by_analogy": true}, {"formula": "YPd3", "space_group": "Pm-3m", "share_of_atoms": 0.273, "formation_energy_eV_per_atom": -0.883, "structure_is_from": "the Materials Project"}, {"formula": "Y3RhPd2Sn3", "space_group": "P-62m", "share_of_atoms": 0.102, "formation_energy_eV_per_atom": -0.996, "structure_is_from": "OQMD"}, {"formula": "YPd2Sn", "space_group": "P6_3/mmc", "share_of_atoms": 0.045, "formation_energy_eV_per_atom": -0.913, "structure_is_by_analogy": true}], "energy_above_that_mixture_meV_per_atom": 70}, "structure": {"cell": {"a": 6.682}, "sites": [["Y", "4a", 0, 0, 0], ["Rh", "4c", 0.25, 0.25, 0.25], ["Pd", "4d", 0.75, 0.75, 0.75], ["Sn", "4b", 0.5, 0.5, 0.5]], "relaxed_in": "r²SCAN", "before_relaxation": {"source": "a calculated one from the Alexandria database", "space_group": "F-43m", "cell": {"a": 6.727}, "sites": [["Y", "4a", 0, 0, 0], ["Rh", "4c", 0.25, 0.25, 0.25], ["Pd", "4d", 0.75, 0.75, 0.75], ["Sn", "4b", 0.5, 0.5, 0.5]]}}, "notes_on_the_results": {"notes": ["The formation energy is relative to hcp Y (ferromagnetic in r²SCAN, unlike the real metal; the moments lower that metal by about 40 meV per Y atom), fcc Rh, fcc Pd (ferromagnetic in r²SCAN, unlike the real metal; the moments lower that metal by about 10 meV per Pd atom) and grey Sn.", "The YPd₂Sn in the mixture lies 28 meV per atom below a measured form, which is in space group Fm-3m (COD 1523938).", "No lower state came from starting with parallel or opposed spins. The first, coarse run had moments, which died in the relaxation."]}, "run_times": {"relaxation_and_ground_state": ["The learned potential PET-MAD, first guess at the structure, which DFT may not use (4 atoms): 12 s on 4 vCPUs (AMD EPYC).", "r²SCAN single point, 8 runs: from 3 s (4 atoms, 8×8×8 k-mesh, light settings) to 21 s (8 atoms, 256 k-points, spin-polarised, light settings) on 4 vCPUs (AMD EPYC), summing to 66 s.", "r²SCAN relaxation, 3 runs (4 atoms, 4 steps): from 11 s (8×8×8 k-mesh, spin-polarised) to 18 s (14×14×14 k-mesh) on 4 vCPUs (AMD EPYC), summing to 41 s.", "r²SCAN single point with band energies (4 atoms, 9×9×9 k-mesh, bands at 108 k-points): 6 s on 4 vCPUs (AMD EPYC).", "r²SCAN single point with density of states (4 atoms, 12×12×12 k-mesh): 8 s on 4 vCPUs (AMD EPYC).", "r²SCAN+SOC single point with density of states (4 atoms, 12×12×12 k-mesh): 10 s on 16 vCPUs (AMD EPYC).", "Together these used 12 vCPU-minutes."]}}